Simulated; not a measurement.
{"reaction": "[CuF(H₂O)₅]²⁺ + e⁻ ⇌ [CuF(H₂O)₅]⁺", "what": "Reduction of Cu(III) with 1 × fluoride, at a net charge of +2, to Cu(II), with no proton", "ligand": {"name": "fluoride", "as_a_neutral_molecule": "HF", "SMILES_without_its_movable_protons,_and_with_its_donors_numbered": "[F-:1]"}, "about": "An equilibrium in water at 25 °C and infinite dilution, of the sort that decides what wet etches, cleans and polishes dissolve and keep in solution. A complex here has one central atom, and is given in its lowest form found, with whatever number of bound waters that has. Ions and ligands are crossed to fill series, so many of these species would really precipitate, polymerise or react further, or form too slowly to be seen, and none of that is considered.", "series": ["Reduction of M(III) with 1 × fluoride, at a net charge of +2, to M(II), with no proton", "Reduction of Cu(III) with 1 × L, at a net charge of +2, to Cu(II), with no proton", "Reduction of Cu(III) with n × fluoride, at a net charge of +3 − n, to Cu(II), with no proton", "Reduction of Cu(III) with 1 × fluoride, at a net charge of q, to Cu(II), with no proton"], "method": {"solvent": "There are two models of the water, both inside a continuum. The fuller one gives each solute 12 explicit outer waters, beyond any that are bound to its centre. The other has no outer waters. The continuum has no hydrogen bonds, and hydrates small or highly charged ions too weakly, so without outer waters a reaction that neutralises charge is often too favourable by many powers of ten.", "structures": "The learned potential OrbMol-v2, with a cheap continuum and corrections from DFT, searched the number of bound waters, the donors, the protons' places, the shape and the conformation. The lowest forms were then relaxed in B3LYP-D4 by PySCF, in C-PCM water with SMD's radii, with def2-SVP on H to F, def2-TZVP on heavier atoms (less the main groups' f functions), and diffuse functions on N, chalcogens and halogens. They were ranked by their free energy in ωB97M-V, the main method, less 8 kJ/mol for each bound water, which is our estimate of its gain from outer waters. The lowest was given outer waters, as were any close second and any likely form with one or two more bound waters, which may last only among outer ones. The lowest of those was then taken, by that method and the potential's vibrations, or by DFT's own where those were in doubt. It's used in every method. The model with no outer waters uses the form from which that cluster was begun, which needn't be its own lowest. Except under its clusters, a species is described below as it is with no outer waters.", "outer_waters": "The learned potential searched about 250 arrangements of the outer waters on that form, and B3LYP-D4 relaxed the whole of the likeliest cluster in which the solute keeps its protons and ligands. Its vibrations are from one-sided differences of DFT's forces, less the potential's estimate of their anharmonic error. A solute X has the chemical potential of X(H₂O)₁₂, less that of (H₂O)₁₂ at a twelfth of the liquid's concentration. One minimum so stands for the liquid's many arrangements. Bound waters may come off as it relaxes, which leaves more than 12 outer ones, and those further ones are subtracted at water's own chemical potential. The solute's conformation isn't searched again among the waters, so it may keep an inner hydrogen bond that they would really open. A free ligand, or an ion with only water's ligands, usually has the mean of two or three independent searches. Any CCSD(T) value with outer waters is ωB97M-V's, plus what CCSD(T) changes in the reaction without them, in which each proton is for this counted as H₃O⁺ less H₂O. There is none if a species has another form among the waters.", "free_energies": "All methods share the terms for nuclear motion: a rigid rotor with B3LYP-D4's unscaled harmonic vibrations, from differences of its forces, with Grimme's free-rotor entropy for modes under about 100 cm⁻¹. Small imaginary wavenumbers, which waters' nearly free turns often give, count as real. The terms include the spin's multiplicity and the symmetry number, which for a complex and its clusters is that of its donors on the nearest ideal polyhedron, halved if it's chiral and its ligand isn't. A linear complex has the whole molecule's, if that is larger. Other forms, conformers and orbital degeneracy aren't counted. Solutes are at 1 mol/L, and water is the pure liquid.", "further_searches": "In a cluster of [CuF(H₂O)₅]²⁺, the centre took an electron from an outer water, so that it was no longer this ion. The outer waters were searched again, with a closed-shell element standing in for the centre in the learned potential, and that cluster is used.", "energies": "Final energies are single points by PySCF, in the def2-TZVPD basis with density fitting, in SMD's continuum of water at 25 °C, with SMD18's radii for Br and I and at least 2 Å for each metal. Elements past Kr have def2's scalar-relativistic core potentials, and there is no other relativity, no spin–orbit coupling and no counterpoise correction. The second continuum is C-PCM, with 1.2 times the van der Waals radii (1.32 Å for H, and at least 2.4 Å for metals) and no surface tensions. The values in a vacuum are on the same structures. There most ions with two or more negative charges don't bind their last electrons, which only the basis holds in. Open shells are unrestricted. Several fillings of the centre's open shell were tried where its levels lie close.", "water": "With outer waters, a water molecule's chemical potential is the step from (H₂O)₁₂ to (H₂O)₁₃, by the means of about 16 searches of each. Without them, it's that of one molecule in the continuum, at 55.34 mol/L.", "protons": "With outer waters, the proton's chemical potential is calculated, as the step from (H₂O)₁₂ to H⁺(H₂O)₁₂. Without them it isn't calculated: its hydration free energy is −1112.5 kJ/mol, which Tissandier and colleagues derived from measurements (as given by Kelly, Cramer and Truhlar, J. Phys. Chem. B 111, 408).", "electrons": "The electron is at the standard hydrogen electrode, with H₂ gas at 1 bar calculated in the same method.", "properties": "Charges, spins and Wiberg's bond orders are of ωB97M-V's orbitals in SMD, in intrinsic atomic orbitals that are built on the free atoms' Hartree–Fock orbitals. The frontier levels are that calculation's too, where the lowest empty one is often a diffuse state, and the dipole is about the centre of mass.", "tests": "Of 464 species that were searched again with twice the starts, 13 came out over 14 kJ/mol lower with outer waters, which is 2.5 powers of ten in a constant, and 13 as much higher. The largest fall was 25 kJ/mol. Of 925 searches of outer waters on ions that had several, 1 ended over 25 kJ/mol above their middle one, or the lower of two. Such a stray is left out, but wouldn't be noticed in a complex with a ligand, which nearly always has only one. In 189 reactions with no outer waters, ωB97M-V/def2-QZVPPD was 2.9 kJ/mol from the main method on average (4.2% of their free energies' mean size). In 189 reactions with no outer waters, ωB97M-V by Psi4 was 0.9 kJ/mol from the main method on average (1.3% of their free energies' mean size).", "runs": "The runs below include those on rival forms, whose warnings needn't apply to the forms that are used."}, "doubts": ["Some of these results are doubtful; see the notes after them."], "results": [{"model": "with 12 outer waters", "equation": "[CuF(H₂O)₅]²⁺ + e⁻ ⇌ [CuF(H₂O)₅]⁺", "known_error": "Against 76 potentials that were measured, or follow from measured constants, ωB97M-V's values with 12 outer waters were 0.20 V off on average (34% of their mean size), with a mean error of +0.12. The other methods' average misses were: PBE0-D3(BJ) 0.19, r²SCAN-D4 0.31, CCSD(T) 0.08 (on 12). Between like-charged cases that differ only in the ion or the ligand, the 104 changes were off by 35% of their measured mean size, and 96% of the 83 of 0.2 V or more had the right sign. Within one oxidation state, the 46 changes were off by 14% of their measured mean size, and 100% of the 35 of 0.2 V or more had the right sign. The check of ωB97M-V, whose marks were 0.3 V, 50% and 85%, was passed. For the 13 with this case's charges, the mean error was +0.08, with a standard deviation of 0.17. Too few have this ion or this ligand to give an error for those.", "scatter": "Independent searches of one solute's outer waters scatter by about 6 kJ/mol, which here is a standard deviation of about 0.08 in the value.", "standard potential against the hydrogen electrode, in V": {"ωB97M-V": 2.81, "PBE0-D3(BJ)": 2.64, "r²SCAN-D4": 1.82}, "agreement": "The 3 methods agree in sign, and span 0.99, or 35% of ωB97M-V's value. They share the structures and the model of the water, whose errors aren't in that spread."}, {"model": "with no outer waters", "equation": "[CuF(H₂O)₅]²⁺ + e⁻ ⇌ [CuF(H₂O)₅]⁺", "known_error": "Against 76 potentials that were measured, or follow from measured constants, ωB97M-V's values with no outer waters were 0.47 V off on average (83% of their mean size), with a mean error of +0.43. The other methods' average misses were: PBE0-D3(BJ) 0.36, r²SCAN-D4 0.27, LC-ωPBE-D3(BJ) 0.44, CCSD(T) 0.29 (on 12). Between like-charged cases that differ only in the ion or the ligand, the 104 changes were off by 29% of their measured mean size, and 99% of the 83 of 0.2 V or more had the right sign. Within one oxidation state, the 46 changes were off by 18% of their measured mean size, and 100% of the 35 of 0.2 V or more had the right sign. The check of ωB97M-V, whose marks were 0.3 V, 50% and 85%, was missed. For the 13 with this case's charges, the mean error was +0.54, with a standard deviation of 0.17. Too few have this ion or this ligand to give an error for those.", "standard potential against the hydrogen electrode, in V": {"ωB97M-V": 3.39, "PBE0-D3(BJ)": 3.03, "r²SCAN-D4": 2.28, "LC-ωPBE-D3(BJ)": 3.21}, "agreement": "The 4 methods agree in sign, and span 1.11, or 33% of ωB97M-V's value. They share the structures and the model of the water, whose errors aren't in that spread.", "in_another_continuum": {"ωB97M-V in C-PCM": 3.84}}], "free_energy's_parts_kJ_per_mol, with H₂ as the reductant": {"ωB97M-V energy in a vacuum": 163.1, "ωB97M-V SMD solvation": 665.2, "the protons' cited hydration": -1112.5, "B3LYP-D4 nuclear motion, with spin and symmetry": -42.4, "total with no outer waters": -326.6, "ωB97M-V change to the model with outer waters": 55.8, "total with 12 outer waters": -270.8}, "species": [{"species": "[CuF(H₂O)₅]²⁺", "spin": "triplet", "spins_tried": ["singlet", "triplet"], "ωB97M-V_⟨S²⟩": 2.007, "coordination_number": 6, "shape": "octahedral", "opposite_each_other": ["F and H₂O", "H₂O and H₂O", "H₂O and H₂O"], "bonds_to_the_centre": [{"donor": "F", "B3LYP-D4_lengths_Å": [1.867], "ωB97M-V_bond_orders": [0.38]}, {"donor": "H₂O", "B3LYP-D4_lengths_Å": [2.002, 2.002, 2.007, 2.014, 2.024], "ωB97M-V_bond_orders": [0.25, 0.24, 0.24, 0.23, 0.18]}], "ωB97M-V_charges_e": {"Cu": 1.81, "F": -0.66, "H₂O, on average": 0.17}, "ωB97M-V_spin_on_the_centre": 1.13, "most_positive_proton": {"on": "O", "ωB97M-V_charge_e": 0.455, "B3LYP-D4_bond_length_Å": 0.976}, "ωB97M-V_levels_eV": {"highest filled": -12.672, "lowest empty": -3.811}, "ωB97M-V_dipole_D": 10.07, "ωB97M-V_SMD_solvation_energy_kJ_per_mol": -1018.0, "B3LYP-D4_zero_point_energy_kJ_per_mol": 338.4, "symmetry_number": 4, "searched": {"relaxations by the learned potential": 264, "constitutions ranked by DFT": 16, "forms that DFT began to relax": 12}, "other_forms": [{"form": "[CuF(H₂O)₅]²⁺", "spin": "singlet", "shape": "octahedral", "donors": {"F": 1, "H₂O": 5}, "free_energy_above_it_with_no_outer_waters_kJ_per_mol": {"ωB97M-V": 69.7, "PBE0-D3(BJ)": 73.8, "r²SCAN-D4": 74.4, "LC-ωPBE-D3(BJ)": 63.9}}], "B3LYP-D4_harmonic_wavenumbers_cm⁻¹": "64i 65 88 125 131 142 148 162 174 187 191 197 204 217 327 336 400 418 424 498 596 631 641 645 681 742 755 757 763 780 1568 1570 1573 1578 1591 3667 3674 3683 3690 3700 3743 3753 3755 3764 3772", "B3LYP-D4_atoms_Å": "Cu 0.000 0.000 0.000; F 1.071 0.534 1.433; O -1.196 -0.612 -1.514; O 1.578 0.051 -1.251; O 0.470 -1.919 0.355; O -1.550 -0.131 1.260; O -0.351 1.918 -0.452; H -2.143 -0.462 -1.339; H -1.006 -0.143 -2.348; H 1.630 -0.757 -1.796; H 1.501 0.791 -1.882; H 1.002 -1.977 1.171; H -0.332 -2.450 0.525; H -2.208 0.571 1.093; H -1.214 0.035 2.163; H -1.284 2.081 -0.690; H -0.170 2.482 0.325", "its_clusters_with_outer_waters": [{"hydrogen_bonds_given_to_the_outer_waters": 10, "hydrogen_bonds_taken_from_them": 2, "ωB97M-V_charge_on_them_e": 0.81, "B3LYP-D4_bonds_to_the_centre_Å": {"F": [1.906], "H₂O": [2.001, 2.005, 2.005, 2.009, 2.015]}, "ωB97M-V_chemical_potential_less_that_with_no_outer_waters_kJ_per_mol": -79.0}], "the_first_cluster's_B3LYP-D4_atoms_Å": "Cu 0.000 0.000 0.000; F 1.519 0.436 1.066; O -1.587 -0.484 -1.132; O 1.169 -0.261 -1.608; O 0.332 -1.932 0.398; O -1.244 0.109 1.582; O -0.192 1.963 -0.363; H -2.407 -0.135 -0.699; H -1.557 -0.035 -2.029; H 0.895 -1.106 -2.086; H 1.086 0.455 -2.299; H 0.237 -2.127 1.380; H -0.315 -2.528 -0.079; H -2.108 0.499 1.292; H -0.913 0.655 2.352; H -1.065 2.210 -0.787; H -0.153 2.484 0.506; O -0.095 3.419 1.802; H -0.130 2.813 2.580; H 0.759 3.874 1.866; O -0.794 -6.196 -0.372; H -1.314 -6.827 -0.896; H -1.017 -6.404 0.549; O -1.624 0.852 -3.425; H -2.008 0.450 -4.219; H -0.697 1.111 -3.653; O 0.399 -2.412 -2.923; H 1.126 -3.015 -3.143; H -0.188 -2.922 -2.315; O 0.984 1.543 -3.595; H 1.232 2.399 -3.159; H 1.607 1.405 -4.324; O -0.339 1.463 3.694; H 0.448 0.901 3.899; H -0.899 1.468 4.486; O -3.455 0.878 0.266; H -4.401 0.734 0.412; H -3.359 1.664 -0.320; O 1.725 -0.267 3.571; H 1.779 -0.014 2.614; H 2.626 -0.224 3.925; O -2.483 2.640 -1.560; H -2.590 3.569 -1.812; H -2.337 2.132 -2.393; O 0.262 -2.506 2.980; H 0.804 -1.764 3.342; H -0.616 -2.394 3.377; O 1.510 3.593 -1.939; H 0.968 3.089 -1.294; H 1.029 4.425 -2.074; O -1.193 -3.592 -1.012; H -1.102 -4.552 -0.781; H -2.144 -3.407 -1.057"}, {"species": "[CuF(H₂O)₅]⁺", "spin": "doublet", "spins_tried": ["doublet"], "ωB97M-V_⟨S²⟩": 0.751, "coordination_number": 6, "shape": "octahedral", "opposite_each_other": ["F and H₂O", "H₂O and H₂O", "H₂O and H₂O"], "bonds_to_the_centre": [{"donor": "F", "B3LYP-D4_lengths_Å": [1.868], "ωB97M-V_bond_orders": [0.27]}, {"donor": "H₂O", "B3LYP-D4_lengths_Å": [2.019, 2.092, 2.093, 2.34, 2.341], "ωB97M-V_bond_orders": [0.16, 0.14, 0.14, 0.07, 0.07]}], "ωB97M-V_charges_e": {"Cu": 1.48, "F": -0.82, "H₂O, on average": 0.07}, "ωB97M-V_spin_on_the_centre": 0.8, "most_positive_proton": {"on": "O", "ωB97M-V_charge_e": 0.44, "B3LYP-D4_bond_length_Å": 0.972}, "ωB97M-V_levels_eV": {"highest filled": -10.78, "lowest empty": -0.503}, "ωB97M-V_dipole_D": 8.16, "ωB97M-V_SMD_solvation_energy_kJ_per_mol": -352.8, "B3LYP-D4_zero_point_energy_kJ_per_mol": 321.4, "symmetry_number": 4, "searched": {"relaxations by the learned potential": 264, "constitutions ranked by DFT": 14, "forms that DFT began to relax": 7}, "other_forms": [{"form": "[CuF(H₂O)₄]⁺", "spin": "doublet", "shape": "square pyramidal", "donors": {"F": 1, "H₂O": 4}, "free_energy_above_it_with_no_outer_waters_kJ_per_mol": {"ωB97M-V": 1.8, "PBE0-D3(BJ)": -1.1, "r²SCAN-D4": 2.1, "LC-ωPBE-D3(BJ)": -4.0}}, {"form": "[CuF(H₂O)₃]⁺", "spin": "doublet", "shape": "square planar", "donors": {"F": 1, "H₂O": 3}, "free_energy_above_it_with_no_outer_waters_kJ_per_mol": {"ωB97M-V": 12.8, "PBE0-D3(BJ)": 7.0, "r²SCAN-D4": 14.2, "LC-ωPBE-D3(BJ)": 1.8}}], "B3LYP-D4_harmonic_wavenumbers_cm⁻¹": "32i 66 71 80 94 99 105 111 120 125 134 142 150 158 173 198 242 306 314 334 365 388 396 466 470 492 503 586 611 654 1570 1572 1573 1576 1583 3736 3745 3745 3764 3764 3808 3819 3819 3839 3842", "B3LYP-D4_atoms_Å": "Cu 0.000 0.000 0.000; F -1.380 -0.158 -1.249; O 1.165 1.013 -1.411; O 0.985 -2.042 -0.587; O 1.529 0.166 1.309; O -0.657 2.083 0.839; O -1.208 -0.887 1.461; H 1.723 -0.649 1.802; H -0.630 2.765 0.149; H 0.391 -2.535 -1.175; H 0.818 0.859 -2.305; H -1.885 -1.446 1.045; H 1.121 -2.634 0.170; H -1.581 2.069 1.133; H -0.733 -1.473 2.074; H 1.354 0.844 1.984; H 2.089 0.712 -1.437", "its_clusters_with_outer_waters": [{"hydrogen_bonds_given_to_the_outer_waters": 10, "hydrogen_bonds_taken_from_them": 6, "ωB97M-V_charge_on_them_e": 0.3, "B3LYP-D4_bonds_to_the_centre_Å": {"F": [1.966], "H₂O": [1.991, 2.027, 2.038, 2.396, 2.483]}, "ωB97M-V_chemical_potential_less_that_with_no_outer_waters_kJ_per_mol": -30.3}], "the_first_cluster's_B3LYP-D4_atoms_Å": "Cu 0.000 0.000 0.000; F -1.681 0.099 -1.015; O 1.072 0.033 -1.719; O 0.046 -2.477 -0.160; O 1.727 -0.089 0.988; O 0.101 2.392 0.098; O -1.032 -0.158 1.750; H 1.876 -0.893 1.551; H -0.552 2.683 -0.579; H -0.706 -2.675 -0.755; H 0.555 -0.256 -2.521; H -2.011 -0.180 1.573; H -0.202 -2.762 0.744; H -0.274 2.618 0.973; H -0.801 -1.027 2.179; H 1.881 0.676 1.605; H 1.763 -0.663 -1.620; O 3.392 -0.034 4.214; H 3.065 0.732 3.689; H 4.355 0.075 4.251; O 4.110 -3.191 0.873; H 4.978 -2.760 0.841; H 3.629 -2.862 0.076; O -1.901 -2.276 -2.139; H -2.793 -2.628 -2.274; H -2.012 -1.387 -1.724; O -0.190 -0.970 -3.883; H -0.876 -1.521 -3.443; H -0.684 -0.334 -4.422; O 2.528 -2.298 -1.212; H 1.640 -2.528 -0.838; H 2.627 -2.847 -2.004; O -3.569 -0.134 0.847; H -4.046 0.689 1.030; H -3.075 0.030 0.012; O -0.493 2.317 2.836; H -0.776 1.393 2.645; H -1.090 2.655 3.518; O -1.691 2.587 -1.988; H -1.826 1.644 -1.735; H -2.551 3.013 -1.855; O 2.615 3.455 0.379; H 1.725 3.108 0.128; H 3.236 3.011 -0.220; O 2.394 -2.086 2.693; H 2.847 -1.437 3.285; H 3.088 -2.516 2.134; O 2.228 1.967 2.685; H 2.508 2.580 1.965; H 1.293 2.206 2.883; O -0.243 -2.569 2.604; H -0.613 -3.089 3.332; H 0.731 -2.489 2.770"}], "notes_on_the_results": {"doubts": ["[CuF(H₂O)₅]²⁺: Other clusters with outer waters were dropped as DFT relaxed them (in 1 attempt, the centre took an electron from an outer water), so any that lasted may be untypical."]}, "run_times": ["a search by a learned potential (OrbMol-v2, with a cheap continuum), with single points and forces by B3LYP-D4 in C-PCM water in PySCF, 3 runs (17 atoms): 136 to 453 s each on 8 vCPUs (AMD EPYC, Intel Xeon).", "relaxation of the likeliest forms by B3LYP-D4 in C-PCM water, in PySCF, 5 runs (14 to 17 atoms): 111 to 490 s each on 8 vCPUs (AMD EPYC, Intel Xeon).", "a search by a learned potential (OrbMol-v2, with a cheap continuum), with single points by B3LYP-D4 in C-PCM water in PySCF, 2 runs (3 to 17 atoms): 18 to 210 s each on 8 vCPUs (AMD EPYC).", "relaxation of the likeliest forms by B3LYP-D4 in C-PCM water, in PySCF (3 atoms): 17 s on 4 vCPUs (AMD EPYC).", "vibrations by B3LYP-D4 in C-PCM water, in PySCF, 3 runs (2 to 11 atoms): 5 to 295 s each on 4 vCPUs (AMD EPYC).", "def2-TZVPD single points in PySCF, in four functionals in SMD water, and in ωB97M-V also in C-PCM and a vacuum, 12 runs (2 to 17 atoms): 5 to 596 s each on 4 vCPUs (AMD EPYC, Intel Xeon).", "vibrations by B3LYP-D4 in C-PCM water, in PySCF, 5 runs (14 to 17 atoms): 160 to 305 s each on 16 vCPUs (AMD EPYC, Intel Xeon).", "a search of outer waters by a learned potential (OrbMol-v2, with a cheap continuum), 2 runs (53 atoms): 689 to 723 s each on 32 vCPUs (Intel Xeon).", "relaxation with outer waters by B3LYP-D4 in C-PCM water, in PySCF, 2 runs (53 atoms): 846 to 1,943 s each on 16 vCPUs (AMD EPYC).", "def2-TZVPD single points in PySCF, in three functionals in SMD water, 2 runs (53 atoms): 1,521 to 1,560 s each on 16 vCPUs (AMD EPYC).", "a search of outer waters by a learned potential (OrbMol-v2, with a cheap continuum), with a closed-shell stand-in for the centre (53 atoms): 1,758 s on 32 vCPUs (AMD EPYC).", "relaxation with outer waters by B3LYP-D4 in C-PCM water, in PySCF (53 atoms): 1,369 s on 32 vCPUs (Intel Xeon).", "def2-TZVPD single points in PySCF, in three functionals in SMD water (53 atoms): 913 s on 32 vCPUs (Intel Xeon).", "vibrations with outer waters by B3LYP-D4 in C-PCM water, in PySCF, 6 runs (53 atoms): 1,605 to 2,027 s each on 32 vCPUs (AMD EPYC, Intel Xeon).", "relaxation by B3LYP-D4 in C-PCM water, in PySCF (2 atoms): 17 s on 4 vCPUs (AMD EPYC)."]}